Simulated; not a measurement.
{"formula": "Sr2RuO4", "space_group": "I4/mmm", "property": "the elastic constants, and the bulk, shear and Young's moduli", "method": {"name": "small strains, starting from the crystal as relaxed in r²SCAN+D4", "program": "our DFT code", "run_in": "r²SCAN+D4", "as_run": ["Our DFT code strained the relaxed crystal, in r²SCAN+D4."], "in_general": "The cell is strained slightly along each independent direction, its atoms are relaxed, and the elastic constants are read from the stresses, in the ground state's own method and magnetic order. The moduli are Hill's means for a dense polycrystal at 0 K. They say how a perfect crystal gives at first, and nothing of when it yields or breaks. Our DFT code, VASP or ABINIT gives the forces and stresses, and our own scripts fit the constants to them. Outside our DFT code they also relax the atoms, and they correct VASP's stress for its cutoff.", "caveats": ["The ground state's runs didn't search the filling of the open d or f shell, so a state of lower energy, perhaps with a gap, may have been missed."]}, "notes": ["Our DFT code strained the relaxed crystal, in r²SCAN+D4."], "structure": {"cell": {"a": 3.883, "c": 12.661}, "sites": [["Sr", "4e", 0, 0, 0.3537], ["Ru", "2a", 0, 0, 0], ["O", "4c", 0, 0.5, 0], ["O", "4e", 0, 0, 0.162]], "relaxed_in": "r²SCAN+D4", "starting_structure": "a measured one from the Crystallography Open Database"}, "values": {"bulk_modulus_in_GPa": 149, "shear_modulus_in_GPa": 79, "Young's_modulus_in_GPa": 202}, "notes_on_the_results": {"notes": ["Elastic constants in GPa (atoms relaxed under strains of about 2%, x along a and y in the plane of a and b): C₁₁ = 321, C₁₂ = 63.7, C₁₃ = 80.0, C₃₃ = 258, C₄₄ = 65.1, C₆₆ = 59.0.", "A polycrystal, by Hill's mean: bulk modulus 149 GPa, shear modulus 79.4 GPa, Young's modulus 202 GPa, Poisson's ratio 0.27.", "A scan of these strained cells with the program dftd4 found no sharp step in D4."]}, "run_times": {"this_calculation": ["Our DFT code, r²SCAN+D4 relaxation in a fixed cell for the elastic constants, 5 runs (7 atoms, 17×17×17 k-mesh, spin-polarised): from 60 s (3 steps) to 7.7 min (5 steps) on 16 vCPUs, summing to 21 min.", "dftd4, D4 dispersion coefficients under strain (7 atoms): 1 s on 4 vCPUs (AMD EPYC).", "Together these used 5.5 vCPU-hours."]}}